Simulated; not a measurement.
{"formula": "Ti3AlC2", "space_group": "P6_3/mmc", "property": "plasma frequency and Fermi velocity", "method": {"name": "r²SCAN", "program": "The DFT code and BoltzTraP2 26.3.1", "known_error": "In our tests on 28 metals, its plasma frequencies missed the measured ones by 13% in the median and were mostly too high, most of all in the magnets Fe and FeSn, at 1.7 and 2.6 times the measured."}, "notes": ["BoltzTraP2 interpolated the bands from 1920 irreducible k-points. The sums over the Fermi surface are at 300 K, without spin–orbit coupling. The plasma frequency is Drude's, unscreened. All electrons are taken to have one mean free path λ, which isn't calculated. Correlations that make electrons heavier are left out."], "caution": "Some of these results are doubtful; see the notes after them.", "structure": {"cell": {"a": 3.069, "c": 18.631}, "sites": [["Ti", "2a", 0, 0, 0], ["Ti", "4f", "1/3", "2/3", 0.1271], ["Al", "2b", 0, 0, 0.25], ["C", "4f", "1/3", "2/3", 0.5694]], "relaxed_in": "r²SCAN", "starting_structure": "a calculated one from the Materials Project"}, "values": {"plasma_frequency_eV": 3.27, "rms_fermi_velocity_1e5_m_per_s": 4.21, "resistivity_times_mean_free_path_1e-16_ohm_m2": 20.3, "lowest_plasma_frequency_eV": 1.67, "highest_plasma_frequency_eV": 3.83, "resistivity_times_mean_free_path_along_best_axis_1e-16_ohm_m2": 15.1, "resistivity_times_mean_free_path_along_worst_axis_1e-16_ohm_m2": 64.5}, "ground_state": {"method": "r²SCAN", "program": "dft", "energy_above_hull_meV_per_atom": 0, "magnetic_order": "none"}, "notes_on_the_results": {"notes": ["The plasma frequency is 3.83 eV in the ab plane and 1.67 along c, with a root mean square of 3.27.", "The resistivity times λ is 15.1 × 10⁻¹⁶ Ω m² in the ab plane and 64.5 along c, with a harmonic mean of 20.3.", "These figures aren't quite converged: between the two densest k-meshes that were used, the lowest, the middle and the highest plasma frequency differ by 0.20, 0.00 and 0.00 eV, and their root mean square by 1%."]}, "run_times": {"this_property": ["r²SCAN single point with band energies (12 atoms, 507 k-points, bands at 54 k-points): 7 s on 4 vCPUs (AMD EPYC).", "r²SCAN single point with band energies, 9 runs (12 atoms, 507 k-points): from 4 s (bands at 144 k-points) to 15 s (bands at 960 k-points) on 16 vCPUs (AMD EPYC), summing to 80 s.", "BoltzTraP2, band interpolation and Boltzmann transport, 5 runs (12 atoms, 6 bands): from 6 s (54 irreducible k-points) to 42 s (1,920 irreducible k-points) on 4 vCPUs (AMD EPYC), summing to 71 s.", "Together these used 27 vCPU-minutes."]}}